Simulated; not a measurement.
{"material": "amorphous SiO₂/largely crystalline HfO₂ with an oxide layer of 75% Ge and 25% Pr", "family": "dipole layers between amorphous silica and largely crystalline hafnia", "design": {"dopant": "Ge", "codopant": "Pr", "share": 25}, "added_cations_1e14_per_cm2": {"Ge": 5.44, "Pr": 1.81}, "method": "Learned potentials made this structure. NEP89 quenched the two films, and PET-MAD relaxed them, and then, with every mass set to 25 u, melted the middle of the stack at 5000 K, held it at 3200 K for 4.5 ps, cooled it to 1400 K in 9 ps and then to 100 K, and relaxed it. r²SCAN in our DFT code at 500 eV (PAW, Γ point, dipole correction) then relaxed it for up to 12 steps, towards 0.12 eV/Å. Atoms tagged 0 stayed where the potentials put them, and those tagged 2 moved as one body. The undoped stacks' and crystalline oxides' values were calculated beforehand in our DFT code, with the same PAW files. A threshold shift is the vacuum step of a blank, which is the same stack with a layer of HfO₂, less this stack's. The learned potential is poor for open 4f shells, so it melted La in place of Pr, and only the DFT relaxation tells the two apart. There Pr is trivalent, with its 4f electrons held in the core, so their levels are left out of the gap.", "check_against_measurements": "This method missed its check: for six elements, differences between mean shifts were 0.32 V off, where 0.25 was allowed and predicting no change gives 0.44. That supports a large change's direction, and not its size. The other quantities are unchecked. No measured shift was compared for Ge. No measured shift was compared for Pr.", "limits": "There is no silicon channel, gate metal or fixed charge, and the layer was put at the interface by hand. The potentials have no explicit long-range electrostatics. PET-MAD's energies favour large dipoles more than r²SCAN's do, so it probably exaggerates differences between layers. The slab's free faces can set its gap. The melt's height is fixed by an assumed volume for each oxide, which the added thickness mostly repeats.", "note": "This is one small glass. Its step scatters from glass to glass by 0.6 to 1.2 V, depending on the layer, so only the mean of many is a prediction. A state's shares are as our DFT code divides it among the atoms, and another division would give other shares.", "caution": "Some of these results are doubtful; see the notes after them.", "zero_of_the_shifts": "The blank only adds HfO₂ to HfO₂, which should shift nothing, yet its vacuum step lies 0.26 ± 0.05 V from that of the stack with no layer, for an unknown cause. So the zero of these shifts is unsure by about that much, and those from the blank were mostly more negative than the measured ones. This layer's mean shift is negative from the blank and positive from the stack with no layer, so the calculation doesn't show which way it moves a threshold.", "threshold_shift_of_all_cells_V": {"mean": -0.194, "standard_error": 0.071, "cells": 126, "mean_from_the_stack_with_no_layer": 0.079}, "r2SCAN": {"vacuum_step_hafnia_less_silica_eV": -0.996, "slab_gap_eV": 3.994, "highest_filled_state_shares": {"O": 0.95, "Si": 0.02, "Hf": 0.01, "Ge": 0.01, "Pr": 0.01}, "lowest_empty_state_shares": {"O": 0.4, "Si": 0.0, "Hf": 0.55, "Ge": 0.05, "Pr": 0.0}, "threshold_shift_V": -0.373, "largest_force_left_eV_per_angstrom": 0.075, "dopants": {"Ge": {"effective_coordination_number": 4.01, "oxygen_bond_angstrom": 1.766, "share_of_its_oxygens_on_Si": 0.21, "share_of_its_oxygens_on_Hf": 0.71}, "Pr": {"effective_coordination_number": 4.19, "oxygen_bond_angstrom": 2.339, "share_of_its_oxygens_on_Si": 0.44, "share_of_its_oxygens_on_Hf": 0.56}}, "Si_O_Si_bridges": 40, "oxygens_on_one_Si": 16, "O_O_bonds": 0}, "structure_from_the_learned_potentials": {"cell_angstrom": [10.5, 10.5, 29.0], "elements": "O O Si O O O O Si Si O O Si O O O Si O O Si Si Si O O Si O O O Si O O Si Si O O O O O Si Si O O O Si Si O O Si O O Si O O O O O O O O O Si O Si Si O O O O Si Si O O Si Hf O O O Hf Hf O O O Hf O Hf O Hf Hf O O Hf Hf O O O O Hf O O O O Hf Hf O Hf Hf O O O O O O O O O Hf Hf Hf Hf O O O O O Hf O O Hf O O O O Hf O O O Hf Hf O O O Hf O O O O O O O Ge Ge Ge O Pr O Ge O O O Pr O O O O Ge O Ge O", "tags": "10001011101011000110110111110011001110110101000100010101111001010000100011221212111121222222212221121212211211221112122212211111111212221122122111111111111111111111111", "positions_angstrom": [[1.692, 0.956, 13.21], [0.514, 7.755, 7.942], [7.578, 5.099, 5.981], [5.448, 2.96, 7.335], [0.591, 9.64, 11.702], [6.96, 9.418, 5.763], [9.716, 7.481, 12.229], [1.59, 5.334, 19.139], [2.896, 0.377, 9.536], [1.35, 4.02, 5.396], [5.805, 8.903, 11.103], [0.034, 3.964, 6.381], [1.696, 1.095, 10.344], [7.316, 9.824, 13.069], [3.249, 5.728, 5.626], [6.077, 6.374, 8.234], [7.47, 6.648, 5.407], [10.028, 6.178, 9.862], [0.946, 0.741, 11.765], [3.808, 7.034, 6.391], [6.907, 2.475, 11.368], [7.528, 2.233, 9.87], [5.039, 7.69, 5.562], [6.042, 1.243, 16.909], [1.422, 6.107, 11.743], [2.179, 6.385, 18.063], [6.023, 1.114, 11.696], [5.178, 4.847, 10.592], [6.71, 7.757, 7.667], [0.316, 5.029, 7.572], [7.899, 0.78, 9.183], [4.219, 8.824, 11.43], [4.504, 6.445, 7.764], [2.979, 3.756, 7.467], [7.942, 2.608, 12.582], [3.614, 6.733, 15.28], [9.802, 4.788, 12.214], [4.164, 3.02, 8.292], [10.271, 6.162, 11.472], [1.137, 7.898, 13.878], [4.05, 3.232, 5.144], [2.046, 5.999, 9.251], [5.555, 2.891, 5.728], [0.08, 8.724, 12.997], [9.461, 0.794, 8.574], [3.743, 1.508, 8.7], [9.966, 0.881, 7.045], [3.706, 10.255, 10.83], [0.534, 10.145, 6.732], [2.902, 4.169, 5.876], [2.411, 9.718, 8.472], [6.032, 6.002, 9.817], [6.595, 4.036, 5.216], [6.1, 3.881, 11.481], [0.008, 2.388, 6.768], [6.886, 2.626, 17.03], [7.894, 10.231, 10.417], [3.89, 5.46, 11.362], [3.303, 7.793, 10.604], [0.559, 6.25, 8.583], [9.084, 4.483, 5.815], [6.792, 10.096, 11.604], [1.488, 8.949, 7.386], [4.469, 3.846, 9.583], [8.576, 0.774, 6.235], [6.12, 1.372, 5.553], [6.996, 5.216, 7.516], [7.029, 0.372, 6.489], [2.67, 6.323, 10.71], [2.605, 8.134, 6.5], [6.599, 0.377, 8.114], [6.583, 7.89, 6.043], [8.798, 2.936, 16.124], [2.981, 9.094, 20.269], [6.544, 5.546, 23.848], [1.626, 0.298, 22.042], [6.898, 4.942, 18.347], [2.736, 9.044, 22.324], [9.36, 0.289, 18.727], [9.402, 3.796, 21.844], [5.888, 8.631, 15.193], [3.804, 5.604, 16.984], [3.344, 2.197, 20.23], [9.278, 7.284, 19.685], [4.102, 2.048, 23.812], [2.122, 2.609, 17.218], [0.15, 0.294, 23.429], [4.156, 0.298, 21.848], [9.351, 2.047, 23.804], [2.739, 2.047, 22.333], [7.986, 5.545, 22.32], [9.349, 5.55, 23.8], [6.546, 9.04, 23.849], [5.84, 0.808, 15.356], [1.293, 2.046, 23.856], [5.401, 0.292, 23.433], [4.153, 3.794, 21.849], [8.729, 3.93, 18.032], [0.228, 2.26, 16.694], [6.872, 3.793, 22.041], [4.524, 7.962, 19.54], [5.4, 7.292, 23.427], [2.497, 1.485, 15.628], [5.4, 3.794, 23.434], [7.988, 2.044, 22.326], [8.12, 5.507, 20.156], [4.75, 1.256, 17.905], [1.623, 3.796, 22.043], [0.957, 9.801, 16.343], [0.443, 9.158, 19.989], [9.4, 7.294, 21.837], [6.872, 0.294, 22.039], [8.579, 8.332, 15.708], [5.153, 6.305, 18.602], [7.509, 0.19, 19.358], [0.148, 3.795, 23.432], [7.561, 9.854, 15.036], [2.736, 5.547, 22.326], [1.292, 5.548, 23.85], [9.404, 0.299, 21.842], [5.848, 6.112, 13.787], [4.15, 7.293, 21.843], [6.545, 2.042, 23.853], [1.558, 9.105, 18.05], [8.103, 8.92, 20.202], [10.334, 7.802, 17.971], [3.82, 0.376, 19.479], [8.055, 2.03, 20.206], [5.781, 5.119, 16.483], [5.816, 3.887, 19.618], [7.006, 0.016, 17.441], [0.148, 7.295, 23.424], [2.061, 0.565, 18.489], [1.619, 7.296, 22.032], [4.103, 9.043, 23.799], [7.986, 9.044, 22.318], [9.701, 3.568, 19.769], [9.879, 9.871, 13.927], [6.87, 7.294, 22.031], [1.294, 9.042, 23.849], [0.464, 0.757, 15.108], [9.352, 9.046, 23.794], [4.101, 5.548, 23.804], [3.562, 8.698, 17.955], [8.086, 6.695, 17.974], [5.563, 9.644, 19.66], [10.082, 5.839, 15.899], [7.799, 4.19, 14.903], [4.916, 7.528, 14.341], [4.114, 3.78, 19.903], [6.123, 4.634, 14.76], [4.974, 3.429, 14.27], [4.064, 1.443, 13.962], [10.281, 1.884, 11.676], [10.395, 0.313, 20.142], [0.224, 5.746, 19.925], [2.888, 5.208, 20.209], [0.342, 1.974, 20.309], [1.32, 5.756, 14.482], [3.624, 3.854, 18.167], [8.764, 1.026, 15.511], [1.05, 3.867, 18.671], [10.242, 2.97, 14.334], [9.271, 7.133, 16.684], [2.48, 4.328, 16.066], [9.597, 3.091, 12.732], [4.106, 8.522, 13.033]]}, "structure_after_r2SCAN": {"cell_angstrom": [10.5, 10.5, 29.0], "elements": "O O Si O O O O Si Si O O Si O O O Si O O Si Si Si O O Si O O O Si O O Si Si O O O O O Si Si O O O Si Si O O Si O O Si O O O O O O O O O Si O Si Si O O O O Si Si O O Si Hf O O O Hf Hf O O O Hf O Hf O Hf Hf O O Hf Hf O O O O Hf O O O O Hf Hf O Hf Hf O O O O O O O O O Hf Hf Hf Hf O O O O O Hf O O Hf O O O O Hf O O O Hf Hf O O O Hf O O O O O O O Ge Ge Ge O Pr O Ge O O O Pr O O O O Ge O Ge O", "tags": "10001011101011000110110111110011001110110101000100010101111001010000100011221212111121222222212221121212211211221112122212211111111212221122122111111111111111111111111", "positions_angstrom": [[1.635, 1.198, 12.97], [0.514, 7.755, 7.942], [7.578, 5.099, 5.981], [5.448, 2.96, 7.335], [0.48, 9.896, 11.454], [6.96, 9.418, 5.763], [9.691, 7.694, 12.066], [1.586, 5.626, 18.874], [2.824, 0.434, 9.488], [1.35, 4.02, 5.396], [5.681, 9.023, 10.947], [0.034, 3.964, 6.381], [1.62, 1.282, 10.126], [7.182, 9.863, 12.986], [3.249, 5.728, 5.626], [6.077, 6.374, 8.234], [7.47, 6.648, 5.407], [9.974, 6.241, 9.791], [0.855, 0.99, 11.546], [3.808, 7.034, 6.391], [6.876, 2.52, 11.29], [7.5, 2.282, 9.793], [5.039, 7.69, 5.562], [6.033, 1.531, 16.626], [1.306, 6.099, 11.72], [2.194, 6.685, 17.812], [5.938, 1.19, 11.596], [5.142, 4.886, 10.584], [6.71, 7.757, 7.667], [0.316, 5.029, 7.572], [7.896, 0.811, 9.162], [4.129, 8.963, 11.42], [4.504, 6.445, 7.764], [2.979, 3.756, 7.467], [7.929, 2.561, 12.491], [3.59, 6.971, 15.072], [9.499, 4.995, 12.086], [4.164, 3.02, 8.292], [10.15, 6.3, 11.399], [1.192, 8.202, 13.592], [4.05, 3.232, 5.144], [2.036, 6.032, 9.264], [5.555, 2.891, 5.728], [0.058, 8.974, 12.772], [9.461, 0.794, 8.574], [3.743, 1.508, 8.7], [9.966, 0.881, 7.045], [3.537, 10.364, 10.849], [0.534, 10.145, 6.732], [2.902, 4.169, 5.876], [2.411, 9.718, 8.472], [5.996, 6.04, 9.817], [6.595, 4.036, 5.216], [6.114, 3.945, 11.446], [0.008, 2.388, 6.768], [6.887, 2.906, 16.76], [7.866, 10.289, 10.41], [3.826, 5.465, 11.347], [3.198, 7.844, 10.735], [0.559, 6.25, 8.583], [9.084, 4.483, 5.815], [6.694, 10.161, 11.522], [1.488, 8.949, 7.386], [4.461, 3.85, 9.586], [8.576, 0.774, 6.235], [6.12, 1.372, 5.553], [6.996, 5.216, 7.516], [7.029, 0.372, 6.489], [2.608, 6.354, 10.741], [2.605, 8.134, 6.5], [6.599, 0.377, 8.114], [6.583, 7.89, 6.043], [8.815, 3.202, 15.857], [3.005, 9.346, 19.966], [6.565, 5.813, 23.549], [1.646, 0.565, 21.743], [6.891, 5.16, 18.052], [2.757, 9.312, 22.025], [9.35, 0.544, 18.416], [9.423, 4.064, 21.545], [5.905, 8.813, 15.246], [3.817, 5.828, 16.752], [3.337, 2.455, 19.937], [9.27, 7.533, 19.395], [4.123, 2.315, 23.514], [2.101, 2.873, 16.956], [0.171, 0.562, 23.13], [4.176, 0.566, 21.549], [9.372, 2.315, 23.505], [2.76, 2.315, 22.034], [8.007, 5.813, 22.021], [9.37, 5.818, 23.501], [6.567, 9.308, 23.55], [5.792, 1.08, 15.087], [1.314, 2.313, 23.557], [5.422, 0.56, 23.134], [4.174, 4.062, 21.55], [8.748, 4.202, 17.744], [0.214, 2.491, 16.469], [6.893, 4.061, 21.742], [4.552, 8.23, 19.227], [5.42, 7.56, 23.128], [2.477, 1.75, 15.371], [5.421, 4.061, 23.135], [8.009, 2.312, 22.027], [8.134, 5.754, 19.865], [4.769, 1.535, 17.647], [1.644, 4.063, 21.744], [0.975, 10.018, 16.084], [0.464, 9.432, 19.685], [9.421, 7.562, 21.538], [6.893, 0.562, 21.74], [8.648, 8.571, 15.451], [5.154, 6.534, 18.34], [7.51, 0.459, 19.067], [0.168, 4.063, 23.133], [7.542, 10.079, 14.924], [2.757, 5.815, 22.028], [1.313, 5.816, 23.551], [9.425, 0.567, 21.542], [5.847, 6.403, 13.583], [4.171, 7.56, 21.544], [6.566, 2.309, 23.554], [1.579, 9.323, 17.78], [8.122, 9.188, 19.9], [10.34, 8.012, 17.692], [3.825, 0.633, 19.185], [8.069, 2.296, 19.907], [5.775, 5.359, 16.208], [5.822, 4.121, 19.334], [7.014, 0.294, 17.13], [0.168, 7.562, 23.125], [2.064, 0.802, 18.215], [1.64, 7.563, 21.733], [4.123, 9.311, 23.5], [8.007, 9.312, 22.02], [9.709, 3.846, 19.475], [9.857, 10.125, 13.695], [6.891, 7.562, 21.732], [1.315, 9.31, 23.55], [0.447, 0.984, 14.882], [9.372, 9.314, 23.495], [4.122, 5.816, 23.505], [3.596, 8.969, 17.658], [8.065, 6.934, 17.686], [5.587, 9.914, 19.361], [10.042, 6.022, 15.627], [7.763, 4.395, 14.586], [4.961, 7.794, 14.267], [4.122, 4.033, 19.622], [6.096, 4.869, 14.483], [4.881, 3.721, 14.022], [4.021, 1.672, 13.703], [10.269, 2.204, 11.43], [10.407, 0.583, 19.816], [0.241, 6.037, 19.681], [2.896, 5.463, 19.918], [0.348, 2.244, 19.984], [1.361, 6.048, 14.3], [3.634, 4.089, 17.893], [8.769, 1.279, 15.279], [1.046, 4.172, 18.382], [10.251, 3.225, 14.12], [9.27, 7.331, 16.419], [2.452, 4.597, 15.827], [9.507, 3.29, 12.566], [4.155, 8.86, 13.038]]}, "notes_on_the_results": {"known_limit": "Where our DFT code holds a lanthanide's 4f shell in the core, it uses pslibrary's PAW files with an added f projector. That projector was set by agreement with VASP, so a repeat in VASP isn't wholly independent. "}, "run_times": ["melt and quench of 2 cells with the learned potential PET-MAD, 64 runs (167 atoms): 2,354 to 7,652 s each on 4 vCPUs (AMD EPYC, Intel Xeon).", "r²SCAN relaxation in our DFT code, 128 runs (167 atoms): 115 to 1,089 s each on 16 vCPUs (AMD EPYC, Intel Xeon).", "HSE06 single point in our DFT code, 4 runs (167 atoms): 449 to 905 s each on 16 vCPUs (AMD EPYC, Intel Xeon)."]}